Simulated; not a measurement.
{"formula": "HfAu2", "space_group": "I4/mmm", "property": "Bader charges", "method": {"name": "r²SCAN, with Bader's analysis of the density", "program": "our DFT code", "known_error": "In our tests on over 100 crystals, our DFT code's and VASP's mean charges of an element differed by 0.01 e in the median, and by about 0.3 e at most, in perchlorates, where our DFT code's match a calculation with all the electrons."}, "notes": ["A Bader charge is not an oxidation state: in a salt it's usually smaller, and in an alloy it also counts how the atoms share the space.", "Our own script averages the atoms' charges, and gives any maximum of the density on a bond between two like atoms of a non-metal or metalloid to those atoms.", "Electrons between the atoms, as in an electride, count as an atom's unless the density has a maximum there.", "The values leave out spin–orbit coupling."], "caution": "The crystal's structure or ground state is in some doubt; see the notes after the results.", "values": {"mean_charges_e": {"Hf": 1.85, "Au": -0.92}, "mean_basin_volumes_Å3": {"Hf": 13.1, "Au": 21.0}}, "structure": {"cell": {"a": 3.553, "c": 8.722}, "sites": [["Hf", "2a", 0, 0, 0], ["Au", "4e", 0, 0, 0.3325]], "relaxed_in": "r²SCAN", "starting_structure": "a calculated one from the Materials Project"}, "ground_state": {"method": "r²SCAN", "program": "our DFT code", "energy_above_hull_meV_per_atom": 0, "magnetic_order": "ferromagnetic", "kind_of_order_is_decided_in_this_method": false}, "notes_on_the_results": {"notes": ["The remaining notes are on the crystal's structure and ground state.", "The magnetic order is undecided, since the lowest states are too close to rank with confidence. DFT often gives a metal weak moments that the real one lacks, so this one's may not be real."]}, "run_times": {"this_property": ["Our DFT code, r²SCAN single point with Bader charges (3 atoms, 4,000 k-points, spin-polarised): 49 s on 4 vCPUs (AMD EPYC)."]}}